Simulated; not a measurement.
{"formula": "NaZr2AsTe2", "space_group": "R-3m", "property": "relaxed structure and formation energy", "method": {"name": "r²SCAN+rVV10", "program": "dft", "known_error": "On compounds with a large volume per atom in our tests, it missed measured formation enthalpies by 0.06 eV per atom and volumes by 1.7% on average. Its competing phases and elements may have used any of our builds. Put on one zero, their energies agreed within 0.13 meV per atom in nine of ten, but about one magnetic run in fifty ended in another state."}, "notes": ["A learned potential took the relaxation's first steps, and DFT finished it. No distortion of lower symmetry was looked for, except any that an order of spins or orbitals brings, so the crystal may be unstable against one.", "The values with spin–orbit coupling rest on a further run, with no atom moved. All the others leave it out.", "The hull is built from a list of measured and predicted phases of these elements, in the same method. Most of those were relaxed by a learned potential and then loosely by DFT, which in a few left the potential's cell as it was.", "In our tests the cohesive energies of 22 transition metals missed by 0.4 eV per atom on average, and a compound carries its elements' errors in proportion.", "The states at the Fermi level are averaged over about 0.1 eV.", "Our list of phases has no other structure of this formula, so none was compared."], "structure": {"cell": {"a": 4.007, "c": 32.237}, "sites": [["Na", "3a", 0, 0, 0], ["Zr", "6c", 0, 0, 0.1235], ["As", "3b", 0, 0, 0.5], ["Te", "6c", 0, 0, 0.2672]], "relaxed_in": "r²SCAN+rVV10", "before_relaxation": {"source": "a calculated one from the Open Quantum Materials Database", "space_group": "R-3m", "cell": {"a": 4.014, "c": 32.598}, "sites": [["Na", "3a", 0, 0, 0], ["Zr", "6c", 0, 0, 0.1236], ["As", "3b", 0, 0, 0.5], ["Te", "6c", 0, 0, 0.2669]]}}, "values": {"formation_energy_eV_per_atom": -1.24, "energy_above_hull_meV_per_atom": 0, "cohesive_energy_eV_per_atom": 4.77, "band_gap_eV": 0.0, "states_at_fermi_level_per_eV_per_atom": 0.3, "unenhanced_sommerfeld_coefficient_mJ_per_K2_per_mol_of_atoms": 0.71, "density_g_per_cm3": 5.95, "volume_Å3_per_atom": 24.9, "magnetic_order": "none", "formation_energy_with_spin_orbit_eV_per_atom": -1.236, "band_gap_with_spin_orbit_eV": 0.0, "states_at_fermi_level_with_spin_orbit_per_eV_per_atom": 0.31, "dimensions_of_bonding": 3, "is_polar": false, "nearest_neighbours_Å": {"Zr–As": 2.7, "Zr–Te": 2.96, "Na–Te": 3.15}, "neighbours": {"Na": "6 Te at 3.15 Å [NaTe₆ octahedron, angles 79 to 101°]", "Zr": "3 As at 2.70 Å, 3 Te at 2.96 Å and 3 Zr at 3.62 Å [ZrAs₃Te₃ octahedron, angles 85 to 96°]", "As": "6 Zr at 2.70 Å", "Te": "3 Zr at 2.96 Å and 3 Na at 3.15 Å"}, "shortest_distances_of_other_pairs_Å": {"Na–Zr": 3.98}, "lowest_mixture_of_other_formulas": [{"formula": "Na2ZrTe3", "space_group": "C2/m", "share_of_atoms": 0.5, "formation_energy_eV_per_atom": -1.127, "structure_is_by_analogy": true}, {"formula": "Zr2AsTe", "space_group": "P6_3/mmc", "share_of_atoms": 0.333, "formation_energy_eV_per_atom": -1.216, "structure_is_by_analogy": true}, {"formula": "ZrAs", "space_group": "P6_3/mmc", "share_of_atoms": 0.167, "formation_energy_eV_per_atom": -1.352, "structure_is_from": "the Materials Project"}], "energy_above_that_mixture_meV_per_atom": -46}, "notes_on_the_results": {"notes": ["Through its 6 Te, Na shares faces with 2 Zr, edges with 6 Na, and corners with 12 Zr. Through its 3 As and 3 Te, Zr shares a face with 1 Na, edges with 9 Zr, and corners with 6 Na and 3 Zr (Zr–As–Zr 180°).", "The formation energy is relative to bcc Na, ω-Zr (lower in r²SCAN+rVV10 than its usual form), grey As and trigonal Te.", "The relaxed crystal is itself among the listed phases, one from OQMD.", "No lower state came from starting with parallel spins."]}, "run_times": {"relaxation_and_ground_state": ["r²SCAN+rVV10 single point, 5 runs (6 atoms): from 6 s (338 k-points, light settings) to 13 s (722 k-points) on 4 vCPUs (AMD EPYC), summing to 47 s.", "r²SCAN+rVV10 relaxation (6 atoms, 338 k-points, 6 steps): 10 s on 16 vCPUs (AMD EPYC).", "r²SCAN+rVV10 single point with band energies (6 atoms, 392 k-points, bands at 162 k-points): 6 s on 16 vCPUs (Intel Xeon).", "r²SCAN+rVV10 single point with density of states (6 atoms, 128 k-points, 1,024-point k-mesh for the density of states): 12 s on 4 vCPUs (AMD EPYC).", "r²SCAN+rVV10+SOC single point with density of states (6 atoms, 128 k-points, 1,024-point k-mesh for the density of states): 12 s on 16 vCPUs (AMD EPYC).", "Together these used 11 vCPU-minutes."]}}